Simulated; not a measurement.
{"material": "amorphous Zr₀.₉Al₀.₁O₁.₉₅ on 4H-SiC", "family": "amorphous insulators on GaN and silicon carbide", "design": {"channel": "4H-SiC", "host": "Zr", "guest": "Al", "share": 0.1, "nitrogen": 0}, "what": "one periodic stack of amorphous Zr₀.₉Al₀.₁O₁.₉₅ and 4H-SiC(0001), with two interfaces", "formula": "Al4Zr31C120H24O80Si120", "method": "Quenched from the melt with the learned potential PET-MAD, and partly relaxed in r²SCAN with the channel's inner planes held. The barriers use this stack's line-up, HSE06 edges for the channel, and dielectric-dependent PBE0 edges for the vibrating glass. The channel is two mirrored halves, whose backs are capped with hydrogen and face each other across a gap.", "check_against_measurements": {"summary": "Barriers for holes were compared with 18 photoemission values from three groups, mostly of simple oxides on GaN. A change of insulator within one group's values was 0.63 eV off, against 1.03 eV for predicting no change, but among the metal oxides alone it was hardly better than predicting no change. Barriers for electrons failed the same check (1.6 eV off, no better than no change), and oxynitrides, the interface's own dipole and the other properties are unchecked.", "properties": {"barrier for holes": {"bar": "missed, with an error in a change of 0.63 eV, where 0.5 was allowed and predicting no change gives 1.03", "least_change_taken_as_resolved": "0.65 eV"}}, "failed": {"barrier for electrons": "an error in a change of 1.63 eV, against a bar of 0.50 and 1.60 for predicting no change"}}, "known_limit": "Against 12 measured cases on GaN and SiC, ten of this method's conduction edges were within about 0.8 eV, as often high as low. MgO's was about 3 eV too low, and that of an oxide of Al and Ti 1.5 eV too high. So a change in the barrier for electrons between insulators was no better than predicting none.", "caveats": ["By our own rule, a cell is partly crystallised if its cations' strongest Bragg peak is over half a perfect crystal's. Glassy ones have 0.15 to 0.4 of it, and some lie between.", "The hybrid's gaps of these glasses can miss those of real films by about 2 eV either way. Silica's is 9.9 eV against a measured 8.9 (Afanas'ev and Stesmans, 2000), and MgO's barriers on GaN are 2.3 eV for holes and 0.1 for electrons, against a measured 1.2 and 2.8 (Supardan and colleagues, 2019)."], "quench_ps": 13.8, "partly_crystallised": false, "strongest_bragg_peak_of_the_cations": 0.406, "barriers_ev": {"electrons": 0.291, "holes": 2.217}, "r2scan_gap_at_one_k_point_ev": 2.469, "largest_force_left_ev_angstrom": 0.111, "structure_from_learned_potential": {"lattice_angstrom": [[9.228, 5.328, 0.0], [-9.228, 5.328, 0.0], [0.0, 0.0, 44.078]], "sites_fractional": [["Si", 0.0024, 0.5029, 0.6218], ["Si", 0.1671, 0.834, 0.6207], ["Si", 0.9945, 0.9961, 0.6221], ["Si", 0.1659, 0.3321, 0.6242], ["Si", 0.3338, 0.6651, 0.6214], ["Si", 0.3321, 0.1651, 0.6226], ["Si", 0.4993, 0.497, 0.6236], ["Si", 0.6639, 0.8314, 0.6218], ["Si", 0.4972, 0.9983, 0.622], ["Si", 0.6651, 0.333, 0.6225], ["Si", 0.8363, 0.6661, 0.6231], ["Si", 0.8305, 0.1609, 0.6216], ["C", 0.1671, 0.6663, 0.6071], ["C", 0.3328, 0.0009, 0.6072], ["C", 0.1644, 0.1651, 0.6089], ["C", 0.3327, 0.4968, 0.6084], ["C", 0.4987, 0.8325, 0.6075], ["C", 0.4989, 0.3312, 0.6082], ["C", 0.6666, 0.6642, 0.6089], ["C", 0.831, 0.9974, 0.6071], ["C", 0.6656, 0.1659, 0.6082], ["C", 0.8332, 0.4984, 0.6081], ["C", 0.999, 0.8329, 0.6074], ["C", 0.9992, 0.3323, 0.6088], ["Si", 0.1666, 0.6664, 0.5645], ["Si", 0.3333, 0.0005, 0.5646], ["Si", 0.1664, 0.1666, 0.5653], ["Si", 0.3332, 0.499, 0.5653], ["Si", 0.4997, 0.8332, 0.5647], ["Si", 0.4997, 0.3329, 0.5651], ["Si", 0.6665, 0.666, 0.5654], ["Si", 0.833, 0.9996, 0.5645], ["Si", 0.6664, 0.1667, 0.565], ["Si", 0.8332, 0.4997, 0.565], ["Si", 0.9996, 0.8333, 0.5647], ["Si", 0.0001, 0.3333, 0.5652], ["C", 0.1667, 0.5, 0.5504], ["C", 0.3333, 0.8333, 0.5504], ["C", 0.1667, 1.0, 0.5504], ["C", 0.3333, 0.3333, 0.5504], ["C", 0.5, 0.6667, 0.5504], ["C", 0.5, 0.1667, 0.5504], ["C", 0.6667, 0.5, 0.5504], ["C", 0.8333, 0.8333, 0.5504], ["C", 0.6667, 1.0, 0.5504], ["C", 0.8333, 0.3333, 0.5504], ["C", 0.0, 0.6667, 0.5504], ["C", 0.0, 0.1667, 0.5504], ["Si", 0.1667, 0.5, 0.5075], ["Si", 0.3333, 0.8333, 0.5075], ["Si", 0.1667, 1.0, 0.5075], ["Si", 0.3333, 0.3333, 0.5075], ["Si", 0.5, 0.6667, 0.5075], ["Si", 0.5, 0.1667, 0.5075], ["Si", 0.6667, 0.5, 0.5075], ["Si", 0.8333, 0.8333, 0.5075], ["Si", 0.6667, 1.0, 0.5075], ["Si", 0.8333, 0.3333, 0.5075], ["Si", 0.0, 0.6667, 0.5075], ["Si", 0.0, 0.1667, 0.5075], ["C", 0.1667, 0.6667, 0.4932], ["C", 0.3333, 0.0, 0.4932], ["C", 0.1667, 0.1667, 0.4932], ["C", 0.3333, 0.5, 0.4932], ["C", 0.5, 0.8333, 0.4932], ["C", 0.5, 0.3333, 0.4932], ["C", 0.6667, 0.6667, 0.4932], ["C", 0.8333, 0.0, 0.4932], ["C", 0.6667, 0.1667, 0.4932], ["C", 0.8333, 0.5, 0.4932], ["C", 0.0, 0.8333, 0.4932], ["C", 0.0, 0.3333, 0.4932], ["Si", 0.1667, 0.6667, 0.4503], ["Si", 0.3333, 0.0, 0.4503], ["Si", 0.1667, 0.1667, 0.4503], ["Si", 0.3333, 0.5, 0.4503], ["Si", 0.5, 0.8333, 0.4503], ["Si", 0.5, 0.3333, 0.4503], ["Si", 0.6667, 0.6667, 0.4503], ["Si", 0.8333, 0.0, 0.4503], ["Si", 0.6667, 0.1667, 0.4503], ["Si", 0.8333, 0.5, 0.4503], ["Si", 0.0, 0.8333, 0.4503], ["Si", 0.0, 0.3333, 0.4503], ["C", 1.0, 0.5, 0.4362], ["C", 0.1667, 0.8333, 0.4362], ["C", 0.0, 0.0, 0.4362], ["C", 0.1667, 0.3333, 0.4362], ["C", 0.3333, 0.6667, 0.4362], ["C", 0.3333, 0.1667, 0.4362], ["C", 0.5, 0.5, 0.4362], ["C", 0.6667, 0.8333, 0.4362], ["C", 0.5, 1.0, 0.4362], ["C", 0.6667, 0.3333, 0.4362], ["C", 0.8333, 0.6667, 0.4362], ["C", 0.8333, 0.1667, 0.4362], ["Si", 1.0, 0.5, 0.3932], ["Si", 0.1667, 0.8333, 0.3932], ["Si", 0.0, 0.0, 0.3932], ["Si", 0.1667, 0.3333, 0.3932], ["Si", 0.3333, 0.6667, 0.3932], ["Si", 0.3333, 0.1667, 0.3932], ["Si", 0.5, 0.5, 0.3932], ["Si", 0.6667, 0.8333, 0.3932], ["Si", 0.5, 1.0, 0.3932], ["Si", 0.6667, 0.3333, 0.3932], ["Si", 0.8333, 0.6667, 0.3932], ["Si", 0.8333, 0.1667, 0.3932], ["C", 0.1667, 0.6667, 0.3789], ["C", 0.3333, 0.0, 0.3789], ["C", 0.1667, 0.1667, 0.3789], ["C", 0.3333, 0.5, 0.3789], ["C", 0.5, 0.8333, 0.3789], ["C", 0.5, 0.3333, 0.3789], ["C", 0.6667, 0.6667, 0.3789], ["C", 0.8333, 0.0, 0.3789], ["C", 0.6667, 0.1667, 0.3789], ["C", 0.8333, 0.5, 0.3789], ["C", 0.0, 0.8333, 0.3789], ["C", 0.0, 0.3333, 0.3789], ["H", 0.1667, 0.6667, 0.3546], ["H", 0.3333, 0.0, 0.3546], ["H", 0.1667, 0.1667, 0.3546], ["H", 0.3333, 0.5, 0.3546], ["H", 0.5, 0.8333, 0.3546], ["H", 0.5, 0.3333, 0.3546], ["H", 0.6667, 0.6667, 0.3546], ["H", 0.8333, 0.0, 0.3546], ["H", 0.6667, 0.1667, 0.3546], ["H", 0.8333, 0.5, 0.3546], ["H", 0.0, 0.8333, 0.3546], ["H", 0.0, 0.3333, 0.3546], ["Si", 0.9997, 0.5025, 0.0002], ["Si", 0.1689, 0.8401, 0.9987], ["Si", 0.0042, 0.004, 0.0016], ["Si", 0.1674, 0.3344, 0.9994], ["Si", 0.3309, 0.6649, 0.9996], ["Si", 0.3399, 0.1729, 0.9984], ["Si", 0.4969, 0.5002, 0.0006], ["Si", 0.6666, 0.8334, 0.9996], ["Si", 0.5007, 0.0024, 0.9993], ["Si", 0.6689, 0.3415, 0.9995], ["Si", 0.8395, 0.6735, 0.0011], ["Si", 0.8358, 0.1653, 0.9988], ["C", 0.1665, 0.6711, 0.0134], ["C", 0.3358, 0.0041, 0.0132], ["C", 0.1722, 0.1709, 0.0138], ["C", 0.3317, 0.5007, 0.0148], ["C", 0.4997, 0.8346, 0.0133], ["C", 0.5017, 0.3357, 0.0145], ["C", 0.6678, 0.668, 0.0136], ["C", 0.8338, 0.0, 0.0143], ["C", 0.6691, 0.1702, 0.0123], ["C", 0.8353, 0.5039, 0.0145], ["C", 0.0045, 0.8381, 0.0151], ["C", 0.9998, 0.3342, 0.0135], ["Si", 0.1665, 0.6677, 0.0567], ["Si", 0.3336, 0.0007, 0.0567], ["Si", 0.1684, 0.1679, 0.0569], ["Si", 0.3326, 0.4999, 0.0572], ["Si", 0.4998, 0.8335, 0.0567], ["Si", 0.4999, 0.3333, 0.0571], ["Si", 0.6668, 0.667, 0.0569], ["Si", 0.8331, 1.0, 0.0571], ["Si", 0.6672, 0.1673, 0.0564], ["Si", 0.8336, 0.5005, 0.0573], ["Si", 0.0011, 0.834, 0.0575], ["Si", 0.9998, 0.3333, 0.0567], ["C", 0.1667, 0.5, 0.0713], ["C", 0.3333, 0.8333, 0.0713], ["C", 0.1667, 1.0, 0.0713], ["C", 0.3333, 0.3333, 0.0713], ["C", 0.5, 0.6667, 0.0713], ["C", 0.5, 0.1667, 0.0713], ["C", 0.6667, 0.5, 0.0713], ["C", 0.8333, 0.8333, 0.0713], ["C", 0.6667, 1.0, 0.0713], ["C", 0.8333, 0.3333, 0.0713], ["C", 0.0, 0.6667, 0.0713], ["C", 0.0, 0.1667, 0.0713], ["Si", 0.1667, 0.5, 0.1142], ["Si", 0.3333, 0.8333, 0.1142], ["Si", 0.1667, 1.0, 0.1142], ["Si", 0.3333, 0.3333, 0.1142], ["Si", 0.5, 0.6667, 0.1142], ["Si", 0.5, 0.1667, 0.1142], ["Si", 0.6667, 0.5, 0.1142], ["Si", 0.8333, 0.8333, 0.1142], ["Si", 0.6667, 1.0, 0.1142], ["Si", 0.8333, 0.3333, 0.1142], ["Si", 0.0, 0.6667, 0.1142], ["Si", 0.0, 0.1667, 0.1142], ["C", 0.1667, 0.6667, 0.1286], ["C", 0.3333, 0.0, 0.1286], ["C", 0.1667, 0.1667, 0.1286], ["C", 0.3333, 0.5, 0.1286], ["C", 0.5, 0.8333, 0.1286], ["C", 0.5, 0.3333, 0.1286], ["C", 0.6667, 0.6667, 0.1286], ["C", 0.8333, 0.0, 0.1286], ["C", 0.6667, 0.1667, 0.1286], ["C", 0.8333, 0.5, 0.1286], ["C", 0.0, 0.8333, 0.1286], ["C", 0.0, 0.3333, 0.1286], ["Si", 0.1667, 0.6667, 0.1714], ["Si", 0.3333, 0.0, 0.1714], ["Si", 0.1667, 0.1667, 0.1714], ["Si", 0.3333, 0.5, 0.1714], ["Si", 0.5, 0.8333, 0.1714], ["Si", 0.5, 0.3333, 0.1714], ["Si", 0.6667, 0.6667, 0.1714], ["Si", 0.8333, 0.0, 0.1714], ["Si", 0.6667, 0.1667, 0.1714], ["Si", 0.8333, 0.5, 0.1714], ["Si", 0.0, 0.8333, 0.1714], ["Si", 0.0, 0.3333, 0.1714], ["C", 1.0, 0.5, 0.1855], ["C", 0.1667, 0.8333, 0.1855], ["C", 0.0, 0.0, 0.1855], ["C", 0.1667, 0.3333, 0.1855], ["C", 0.3333, 0.6667, 0.1855], ["C", 0.3333, 0.1667, 0.1855], ["C", 0.5, 0.5, 0.1855], ["C", 0.6667, 0.8333, 0.1855], ["C", 0.5, 1.0, 0.1855], ["C", 0.6667, 0.3333, 0.1855], ["C", 0.8333, 0.6667, 0.1855], ["C", 0.8333, 0.1667, 0.1855], ["Si", 1.0, 0.5, 0.2285], ["Si", 0.1667, 0.8333, 0.2285], ["Si", 0.0, 0.0, 0.2285], ["Si", 0.1667, 0.3333, 0.2285], ["Si", 0.3333, 0.6667, 0.2285], ["Si", 0.3333, 0.1667, 0.2285], ["Si", 0.5, 0.5, 0.2285], ["Si", 0.6667, 0.8333, 0.2285], ["Si", 0.5, 1.0, 0.2285], ["Si", 0.6667, 0.3333, 0.2285], ["Si", 0.8333, 0.6667, 0.2285], ["Si", 0.8333, 0.1667, 0.2285], ["C", 0.1667, 0.6667, 0.2428], ["C", 0.3333, 0.0, 0.2428], ["C", 0.1667, 0.1667, 0.2428], ["C", 0.3333, 0.5, 0.2428], ["C", 0.5, 0.8333, 0.2428], ["C", 0.5, 0.3333, 0.2428], ["C", 0.6667, 0.6667, 0.2428], ["C", 0.8333, 0.0, 0.2428], ["C", 0.6667, 0.1667, 0.2428], ["C", 0.8333, 0.5, 0.2428], ["C", 0.0, 0.8333, 0.2428], ["C", 0.0, 0.3333, 0.2428], ["H", 0.1667, 0.6667, 0.2671], ["H", 0.3333, 0.0, 0.2671], ["H", 0.1667, 0.1667, 0.2671], ["H", 0.3333, 0.5, 0.2671], ["H", 0.5, 0.8333, 0.2671], ["H", 0.5, 0.3333, 0.2671], ["H", 0.6667, 0.6667, 0.2671], ["H", 0.8333, 0.0, 0.2671], ["H", 0.6667, 0.1667, 0.2671], ["H", 0.8333, 0.5, 0.2671], ["H", 0.0, 0.8333, 0.2671], ["H", 0.0, 0.3333, 0.2671], ["O", 0.7356, 0.9692, 0.7379], ["Zr", 0.4368, 0.8218, 0.8771], ["O", 0.1336, 0.0149, 0.9152], ["O", 0.4856, 0.9972, 0.6587], ["Zr", 0.6641, 0.0088, 0.9311], ["O", 0.9943, 0.5021, 0.9623], ["O", 0.4795, 0.4888, 0.9642], ["Zr", 0.3261, 0.1534, 0.7987], ["O", 0.0893, 0.3187, 0.9082], ["O", 0.7326, 0.2685, 0.7197], ["O", 0.5571, 0.9369, 0.8376], ["O", 0.1575, 0.9585, 0.7049], ["Al", 0.6049, 0.4198, 0.8007], ["O", 0.1708, 0.8637, 0.9608], ["Zr", 0.7322, 0.157, 0.8099], ["O", 0.4492, 0.1525, 0.7145], ["O", 0.7262, 0.2328, 0.8533], ["Zr", 0.1815, 0.0251, 0.8666], ["O", 0.8358, 0.0294, 0.8035], ["O", 0.1627, 0.3286, 0.662], ["O", 0.9681, 0.4719, 0.9051], ["O", 0.0137, 0.0041, 0.9648], ["Zr", 0.7499, 0.6466, 0.7452], ["Zr", 0.093, 0.6776, 0.8796], ["O", 0.4982, 0.0046, 0.9611], ["O", 0.9495, 0.2875, 0.824], ["O", 0.3109, 0.6444, 0.9632], ["Zr", 0.9233, 0.0216, 0.7607], ["O", 0.007, 0.5074, 0.6601], ["O", 0.1273, 0.192, 0.7751], ["O", 0.8799, 0.7976, 0.713], ["Zr", 0.5542, 0.2475, 0.8655], ["O", 0.1981, 0.7208, 0.7055], ["O", 0.3729, 0.0603, 0.8378], ["O", 0.628, 0.7172, 0.7768], ["O", 0.3758, 0.712, 0.7871], ["Zr", 0.3436, 0.9517, 0.6923], ["O", 0.3373, 0.5772, 0.731], ["O", 0.9821, 0.7119, 0.914], ["O", 0.3877, 0.1798, 0.8976], ["O", 0.3396, 0.009, 0.7739], ["Al", 0.9991, 0.8539, 0.9393], ["O", 0.0306, 0.1051, 0.8677], ["O", 0.9088, 0.5731, 0.7303], ["O", 0.2809, 0.2393, 0.8412], ["O", 0.6079, 0.4547, 0.7291], ["O", 0.1597, 0.4177, 0.8564], ["Zr", 0.5723, 0.1306, 0.7484], ["Zr", 0.0114, 0.7323, 0.6935], ["O", 0.7938, 0.7751, 0.8331], ["Zr", 0.3593, 0.8718, 0.8059], ["O", 0.2643, 0.8906, 0.8905], ["Zr", 0.5165, 0.784, 0.7473], ["Zr", 0.0045, 0.1178, 0.9242], ["O", 0.9818, 0.9951, 0.6596], ["O", 0.3298, 0.1655, 0.6607], ["O", 0.6599, 0.3594, 0.9032], ["O", 0.7717, 0.5654, 0.7893], ["Zr", 0.1489, 0.1397, 0.6896], ["O", 0.6742, 0.3678, 0.9626], ["Zr", 0.4938, 0.3499, 0.6942], ["Al", 0.9265, 0.4185, 0.7459], ["O", 0.9821, 0.5225, 0.8472], ["Zr", 0.0755, 0.1933, 0.8255], ["O", 0.1714, 0.8358, 0.6574], ["Zr", 0.8387, 0.3199, 0.6821], ["Zr", 0.1294, 0.5348, 0.8143], ["O", 0.6695, 0.3371, 0.6607], ["Zr", 0.9455, 0.3197, 0.8739], ["Zr", 0.9575, 0.7665, 0.8112], ["O", 0.1552, 0.3274, 0.9622], ["O", 0.4989, 0.4807, 0.6605], ["O", 0.1241, 0.7257, 0.7996], ["O", 0.8241, 0.1535, 0.6595], ["O", 0.2975, 0.3079, 0.7163], ["O", 0.4744, 0.9306, 0.7249], ["O", 0.8346, 0.1434, 0.9614], ["O", 0.6583, 0.8314, 0.9621], ["O", 0.3616, 0.1823, 0.9603], ["Zr", 0.8272, 0.5166, 0.9314], ["O", 0.6212, 0.7195, 0.7177], ["O", 0.1086, 0.0081, 0.816], ["Zr", 0.3397, 0.013, 0.9292], ["O", 0.8593, 0.8919, 0.9205], ["O", 0.2551, 0.4308, 0.8076], ["O", 0.581, 0.8127, 0.9073], ["O", 0.5726, 0.9845, 0.7815], ["O", 0.8661, 0.6923, 0.9642], ["Zr", 0.6446, 0.806, 0.8183], ["Zr", 0.2101, 0.5453, 0.6931], ["O", 0.3906, 0.437, 0.8988], ["O", 0.9805, 0.0905, 0.7164], ["O", 0.6732, 0.5841, 0.9215], ["O", 0.0135, 0.3939, 0.7125], ["O", 0.2706, 0.7284, 0.8445], ["O", 0.0856, 0.4593, 0.7699], ["O", 0.573, 0.2378, 0.7962], ["O", 0.6666, 0.8395, 0.6584], ["O", 0.8597, 0.6695, 0.6597], ["O", 0.9256, 0.8436, 0.7706], ["Al", 0.6839, 0.7496, 0.9278], ["O", 0.522, 0.0236, 0.9028], ["Zr", 0.1576, 0.4979, 0.9349], ["Zr", 0.4904, 0.3786, 0.9286], ["Zr", 0.3701, 0.4568, 0.8554], ["O", 0.8013, 0.2674, 0.7711], ["O", 0.2589, 0.6514, 0.9018], ["O", 0.33, 0.6559, 0.6582], ["O", 0.0481, 0.8149, 0.855], ["Zr", 0.7834, 0.9026, 0.6956], ["O", 0.4941, 0.6721, 0.8503], ["Zr", 0.2659, 0.4093, 0.762], ["O", 0.8271, 0.1302, 0.9022], ["O", 0.5607, 0.4131, 0.8406], ["O", 0.4321, 0.3677, 0.7818]]}, "structure_after_r2scan": {"lattice_angstrom": [[9.228, 5.328, 0.0], [-9.228, 5.328, 0.0], [0.0, 0.0, 44.078]], "sites_fractional": [["Si", 0.0024, 0.5023, 0.6215], ["Si", 0.1677, 0.8329, 0.6205], ["Si", 0.9953, 0.9959, 0.6219], ["Si", 0.1667, 0.3325, 0.624], ["Si", 0.3345, 0.6647, 0.6214], ["Si", 0.3325, 0.1647, 0.6223], ["Si", 0.5001, 0.4968, 0.6235], ["Si", 0.6652, 0.8315, 0.6218], ["Si", 0.4977, 0.9977, 0.6218], ["Si", 0.6653, 0.3322, 0.6221], ["Si", 0.8372, 0.6657, 0.6228], ["Si", 0.8313, 0.1611, 0.6211], ["C", 0.1678, 0.6658, 0.6071], ["C", 0.3333, 0.0003, 0.6072], ["C", 0.1649, 0.165, 0.6089], ["C", 0.3336, 0.4969, 0.6083], ["C", 0.4996, 0.8321, 0.6076], ["C", 0.4992, 0.3309, 0.6081], ["C", 0.6674, 0.6643, 0.609], ["C", 0.8318, 0.9972, 0.607], ["C", 0.666, 0.1654, 0.608], ["C", 0.8332, 0.498, 0.6079], ["C", 0.0, 0.8327, 0.6074], ["C", 0.9999, 0.3323, 0.6086], ["Si", 0.1667, 0.6662, 0.5644], ["Si", 0.3333, 0.0004, 0.5646], ["Si", 0.1664, 0.1665, 0.5653], ["Si", 0.3334, 0.499, 0.5652], ["Si", 0.4999, 0.833, 0.5648], ["Si", 0.4998, 0.3328, 0.565], ["Si", 0.6667, 0.6659, 0.5654], ["Si", 0.833, 0.9994, 0.5645], ["Si", 0.6663, 0.1665, 0.5649], ["Si", 0.8331, 0.4995, 0.5649], ["Si", 0.9997, 0.8333, 0.5647], ["Si", 0.0003, 0.3333, 0.5651], ["C", 0.1667, 0.5, 0.5504], ["C", 0.3333, 0.8333, 0.5504], ["C", 0.1667, 1.0, 0.5504], ["C", 0.3333, 0.3333, 0.5504], ["C", 0.5, 0.6667, 0.5504], ["C", 0.5, 0.1667, 0.5504], ["C", 0.6667, 0.5, 0.5504], ["C", 0.8333, 0.8333, 0.5504], ["C", 0.6667, 1.0, 0.5504], ["C", 0.8333, 0.3333, 0.5504], ["C", 0.0, 0.6667, 0.5504], ["C", 0.0, 0.1667, 0.5504], ["Si", 0.1667, 0.5, 0.5075], ["Si", 0.3333, 0.8333, 0.5075], ["Si", 0.1667, 1.0, 0.5075], ["Si", 0.3333, 0.3333, 0.5075], ["Si", 0.5, 0.6667, 0.5075], ["Si", 0.5, 0.1667, 0.5075], ["Si", 0.6667, 0.5, 0.5075], ["Si", 0.8333, 0.8333, 0.5075], ["Si", 0.6667, 1.0, 0.5075], ["Si", 0.8333, 0.3333, 0.5075], ["Si", 0.0, 0.6667, 0.5075], ["Si", 0.0, 0.1667, 0.5075], ["C", 0.1667, 0.6667, 0.4932], ["C", 0.3333, 0.0, 0.4932], ["C", 0.1667, 0.1667, 0.4932], ["C", 0.3333, 0.5, 0.4932], ["C", 0.5, 0.8333, 0.4932], ["C", 0.5, 0.3333, 0.4932], ["C", 0.6667, 0.6667, 0.4932], ["C", 0.8333, 0.0, 0.4932], ["C", 0.6667, 0.1667, 0.4932], ["C", 0.8333, 0.5, 0.4932], ["C", 0.0, 0.8333, 0.4932], ["C", 0.0, 0.3333, 0.4932], ["Si", 0.1667, 0.6667, 0.4503], ["Si", 0.3333, 0.0, 0.4503], ["Si", 0.1667, 0.1667, 0.4503], ["Si", 0.3333, 0.5, 0.4503], ["Si", 0.5, 0.8333, 0.4503], ["Si", 0.5, 0.3333, 0.4503], ["Si", 0.6667, 0.6667, 0.4503], ["Si", 0.8333, 0.0, 0.4503], ["Si", 0.6667, 0.1667, 0.4503], ["Si", 0.8333, 0.5, 0.4503], ["Si", 0.0, 0.8333, 0.4503], ["Si", 0.0, 0.3333, 0.4503], ["C", 1.0, 0.5, 0.4362], ["C", 0.1667, 0.8333, 0.4362], ["C", 0.0, 0.0, 0.4362], ["C", 0.1667, 0.3333, 0.4362], ["C", 0.3333, 0.6667, 0.4362], ["C", 0.3333, 0.1667, 0.4362], ["C", 0.5, 0.5, 0.4362], ["C", 0.6667, 0.8333, 0.4362], ["C", 0.5, 1.0, 0.4362], ["C", 0.6667, 0.3333, 0.4362], ["C", 0.8333, 0.6667, 0.4362], ["C", 0.8333, 0.1667, 0.4362], ["Si", 1.0, 0.5, 0.3932], ["Si", 0.1667, 0.8333, 0.3932], ["Si", 0.0, 0.0, 0.3932], ["Si", 0.1667, 0.3333, 0.3932], ["Si", 0.3333, 0.6667, 0.3932], ["Si", 0.3333, 0.1667, 0.3932], ["Si", 0.5, 0.5, 0.3932], ["Si", 0.6667, 0.8333, 0.3932], ["Si", 0.5, 1.0, 0.3932], ["Si", 0.6667, 0.3333, 0.3932], ["Si", 0.8333, 0.6667, 0.3932], ["Si", 0.8333, 0.1667, 0.3932], ["C", 0.1667, 0.6667, 0.3789], ["C", 0.3333, 0.0, 0.3789], ["C", 0.1667, 0.1667, 0.3789], ["C", 0.3333, 0.5, 0.3789], ["C", 0.5, 0.8333, 0.3789], ["C", 0.5, 0.3333, 0.3789], ["C", 0.6667, 0.6667, 0.3789], ["C", 0.8333, 0.0, 0.3789], ["C", 0.6667, 0.1667, 0.3789], ["C", 0.8333, 0.5, 0.3789], ["C", 0.0, 0.8333, 0.3789], ["C", 0.0, 0.3333, 0.3789], ["H", 0.1667, 0.6667, 0.3546], ["H", 0.3333, 0.0, 0.3546], ["H", 0.1667, 0.1667, 0.3546], ["H", 0.3333, 0.5, 0.3546], ["H", 0.5, 0.8333, 0.3546], ["H", 0.5, 0.3333, 0.3546], ["H", 0.6667, 0.6667, 0.3546], ["H", 0.8333, 0.0, 0.3546], ["H", 0.6667, 0.1667, 0.3546], ["H", 0.8333, 0.5, 0.3546], ["H", 0.0, 0.8333, 0.3546], ["H", 0.0, 0.3333, 0.3546], ["Si", 0.9981, 0.5011, 0.0003], ["Si", 0.1669, 0.8383, 0.999], ["Si", 0.0021, 0.0036, 0.0005], ["Si", 0.1668, 0.3349, 0.9997], ["Si", 0.3293, 0.6641, 0.9993], ["Si", 0.338, 0.1711, 0.9984], ["Si", 0.4956, 0.4995, 0.0005], ["Si", 0.6655, 0.8324, 0.9996], ["Si", 0.4989, 0.0012, 0.9994], ["Si", 0.6668, 0.3402, 0.9997], ["Si", 0.8376, 0.672, 0.0011], ["Si", 0.832, 0.1645, 0.9987], ["C", 0.1652, 0.6699, 0.0134], ["C", 0.3341, 0.0027, 0.0132], ["C", 0.1701, 0.1696, 0.0134], ["C", 0.3315, 0.5011, 0.0149], ["C", 0.4986, 0.8338, 0.0131], ["C", 0.4998, 0.3349, 0.0144], ["C", 0.6665, 0.667, 0.0135], ["C", 0.8327, 0.9998, 0.0139], ["C", 0.6665, 0.1696, 0.0126], ["C", 0.8338, 0.5029, 0.0145], ["C", 0.0025, 0.8378, 0.0148], ["C", 0.998, 0.3331, 0.0135], ["Si", 0.1663, 0.6674, 0.0567], ["Si", 0.3333, 0.0005, 0.0567], ["Si", 0.1679, 0.1674, 0.0567], ["Si", 0.3327, 0.5, 0.0572], ["Si", 0.4995, 0.8332, 0.0566], ["Si", 0.4995, 0.3331, 0.0571], ["Si", 0.6665, 0.6667, 0.0569], ["Si", 0.8331, 0.9998, 0.0569], ["Si", 0.6667, 0.1672, 0.0564], ["Si", 0.8334, 0.5003, 0.0572], ["Si", 0.0007, 0.8341, 0.0573], ["Si", 0.9994, 0.3329, 0.0567], ["C", 0.1667, 0.5, 0.0713], ["C", 0.3333, 0.8333, 0.0713], ["C", 0.1667, 1.0, 0.0713], ["C", 0.3333, 0.3333, 0.0713], ["C", 0.5, 0.6667, 0.0713], ["C", 0.5, 0.1667, 0.0713], ["C", 0.6667, 0.5, 0.0713], ["C", 0.8333, 0.8333, 0.0713], ["C", 0.6667, 1.0, 0.0713], ["C", 0.8333, 0.3333, 0.0713], ["C", 0.0, 0.6667, 0.0713], ["C", 0.0, 0.1667, 0.0713], ["Si", 0.1667, 0.5, 0.1142], ["Si", 0.3333, 0.8333, 0.1142], ["Si", 0.1667, 1.0, 0.1142], ["Si", 0.3333, 0.3333, 0.1142], ["Si", 0.5, 0.6667, 0.1142], ["Si", 0.5, 0.1667, 0.1142], ["Si", 0.6667, 0.5, 0.1142], ["Si", 0.8333, 0.8333, 0.1142], ["Si", 0.6667, 1.0, 0.1142], ["Si", 0.8333, 0.3333, 0.1142], ["Si", 0.0, 0.6667, 0.1142], ["Si", 0.0, 0.1667, 0.1142], ["C", 0.1667, 0.6667, 0.1286], ["C", 0.3333, 0.0, 0.1286], ["C", 0.1667, 0.1667, 0.1286], ["C", 0.3333, 0.5, 0.1286], ["C", 0.5, 0.8333, 0.1286], ["C", 0.5, 0.3333, 0.1286], ["C", 0.6667, 0.6667, 0.1286], ["C", 0.8333, 0.0, 0.1286], ["C", 0.6667, 0.1667, 0.1286], ["C", 0.8333, 0.5, 0.1286], ["C", 0.0, 0.8333, 0.1286], ["C", 0.0, 0.3333, 0.1286], ["Si", 0.1667, 0.6667, 0.1714], ["Si", 0.3333, 0.0, 0.1714], ["Si", 0.1667, 0.1667, 0.1714], ["Si", 0.3333, 0.5, 0.1714], ["Si", 0.5, 0.8333, 0.1714], ["Si", 0.5, 0.3333, 0.1714], ["Si", 0.6667, 0.6667, 0.1714], ["Si", 0.8333, 0.0, 0.1714], ["Si", 0.6667, 0.1667, 0.1714], ["Si", 0.8333, 0.5, 0.1714], ["Si", 0.0, 0.8333, 0.1714], ["Si", 0.0, 0.3333, 0.1714], ["C", 1.0, 0.5, 0.1855], ["C", 0.1667, 0.8333, 0.1855], ["C", 0.0, 0.0, 0.1855], ["C", 0.1667, 0.3333, 0.1855], ["C", 0.3333, 0.6667, 0.1855], ["C", 0.3333, 0.1667, 0.1855], ["C", 0.5, 0.5, 0.1855], ["C", 0.6667, 0.8333, 0.1855], ["C", 0.5, 1.0, 0.1855], ["C", 0.6667, 0.3333, 0.1855], ["C", 0.8333, 0.6667, 0.1855], ["C", 0.8333, 0.1667, 0.1855], ["Si", 1.0, 0.5, 0.2285], ["Si", 0.1667, 0.8333, 0.2285], ["Si", 0.0, 0.0, 0.2285], ["Si", 0.1667, 0.3333, 0.2285], ["Si", 0.3333, 0.6667, 0.2285], ["Si", 0.3333, 0.1667, 0.2285], ["Si", 0.5, 0.5, 0.2285], ["Si", 0.6667, 0.8333, 0.2285], ["Si", 0.5, 1.0, 0.2285], ["Si", 0.6667, 0.3333, 0.2285], ["Si", 0.8333, 0.6667, 0.2285], ["Si", 0.8333, 0.1667, 0.2285], ["C", 0.1667, 0.6667, 0.2428], ["C", 0.3333, 0.0, 0.2428], ["C", 0.1667, 0.1667, 0.2428], ["C", 0.3333, 0.5, 0.2428], ["C", 0.5, 0.8333, 0.2428], ["C", 0.5, 0.3333, 0.2428], ["C", 0.6667, 0.6667, 0.2428], ["C", 0.8333, 0.0, 0.2428], ["C", 0.6667, 0.1667, 0.2428], ["C", 0.8333, 0.5, 0.2428], ["C", 0.0, 0.8333, 0.2428], ["C", 0.0, 0.3333, 0.2428], ["H", 0.1667, 0.6667, 0.2671], ["H", 0.3333, 0.0, 0.2671], ["H", 0.1667, 0.1667, 0.2671], ["H", 0.3333, 0.5, 0.2671], ["H", 0.5, 0.8333, 0.2671], ["H", 0.5, 0.3333, 0.2671], ["H", 0.6667, 0.6667, 0.2671], ["H", 0.8333, 0.0, 0.2671], ["H", 0.6667, 0.1667, 0.2671], ["H", 0.8333, 0.5, 0.2671], ["H", 0.0, 0.8333, 0.2671], ["H", 0.0, 0.3333, 0.2671], ["O", 0.7355, 0.9628, 0.7379], ["Zr", 0.4335, 0.8133, 0.877], ["O", 0.1316, 0.0009, 0.9146], ["O", 0.487, 0.9961, 0.6586], ["Zr", 0.6608, 0.0033, 0.9314], ["O", 0.9914, 0.4987, 0.9625], ["O", 0.4792, 0.4881, 0.964], ["Zr", 0.3235, 0.146, 0.7988], ["O", 0.078, 0.3087, 0.9085], ["O", 0.7377, 0.2653, 0.7198], ["O", 0.5533, 0.9271, 0.8374], ["O", 0.1607, 0.9534, 0.7044], ["Al", 0.603, 0.4121, 0.8005], ["O", 0.1671, 0.8597, 0.961], ["Zr", 0.7277, 0.1478, 0.8099], ["O", 0.4534, 0.1463, 0.7139], ["O", 0.7225, 0.2249, 0.8533], ["Zr", 0.1818, 0.0126, 0.8661], ["O", 0.8318, 0.0184, 0.8049], ["O", 0.1646, 0.3311, 0.6618], ["O", 0.9622, 0.4643, 0.9051], ["O", 0.0097, 0.001, 0.9634], ["Zr", 0.7518, 0.6376, 0.7447], ["Zr", 0.0902, 0.6684, 0.8798], ["O", 0.494, 0.0001, 0.9612], ["O", 0.9442, 0.2767, 0.8237], ["O", 0.3076, 0.6446, 0.9628], ["Zr", 0.9204, 0.0188, 0.7612], ["O", 0.0062, 0.5062, 0.6599], ["O", 0.1261, 0.1879, 0.7769], ["O", 0.8828, 0.7885, 0.7128], ["Zr", 0.5514, 0.2383, 0.8662], ["O", 0.1987, 0.7124, 0.7049], ["O", 0.3713, 0.0535, 0.8379], ["O", 0.6211, 0.707, 0.7776], ["O", 0.367, 0.7054, 0.7851], ["Zr", 0.3445, 0.9422, 0.6921], ["O", 0.3385, 0.5683, 0.7306], ["O", 0.9813, 0.7053, 0.9142], ["O", 0.3839, 0.1707, 0.8977], ["O", 0.3357, 0.0007, 0.7743], ["Al", 0.9962, 0.8459, 0.9397], ["O", 0.028, 0.089, 0.8691], ["O", 0.9077, 0.5629, 0.7299], ["O", 0.2749, 0.2296, 0.8406], ["O", 0.6095, 0.4482, 0.7284], ["O", 0.1514, 0.3912, 0.8557], ["Zr", 0.574, 0.1237, 0.7475], ["Zr", 0.0132, 0.7241, 0.6928], ["O", 0.7898, 0.7598, 0.8331], ["Zr", 0.3574, 0.8631, 0.8053], ["O", 0.2636, 0.8796, 0.8904], ["Zr", 0.5155, 0.7758, 0.7469], ["Zr", 0.0008, 0.1015, 0.9197], ["O", 0.9835, 0.9943, 0.6595], ["O", 0.3304, 0.1655, 0.6604], ["O", 0.6564, 0.3537, 0.9031], ["O", 0.7701, 0.5572, 0.7889], ["Zr", 0.1503, 0.1328, 0.6897], ["O", 0.6703, 0.3647, 0.9626], ["Zr", 0.4947, 0.3453, 0.6931], ["Al", 0.9244, 0.4059, 0.7451], ["O", 0.983, 0.5112, 0.8476], ["Zr", 0.0688, 0.1817, 0.8267], ["O", 0.1724, 0.8329, 0.6573], ["Zr", 0.8395, 0.3191, 0.6815], ["Zr", 0.1276, 0.5274, 0.8137], ["O", 0.6688, 0.3345, 0.6604], ["Zr", 0.9398, 0.3123, 0.8739], ["Zr", 0.9569, 0.7613, 0.8107], ["O", 0.1598, 0.3338, 0.9627], ["O", 0.4996, 0.4796, 0.6604], ["O", 0.1176, 0.7142, 0.7994], ["O", 0.8269, 0.156, 0.6589], ["O", 0.2991, 0.3011, 0.7156], ["O", 0.4752, 0.9231, 0.7248], ["O", 0.8214, 0.1431, 0.9615], ["O", 0.6584, 0.8289, 0.962], ["O", 0.3594, 0.1777, 0.9602], ["Zr", 0.8246, 0.5108, 0.9316], ["O", 0.6246, 0.7131, 0.7179], ["O", 0.1058, 0.998, 0.8165], ["Zr", 0.3366, 0.0057, 0.9295], ["O", 0.8537, 0.8789, 0.9194], ["O", 0.266, 0.4404, 0.8075], ["O", 0.5747, 0.8039, 0.9077], ["O", 0.57, 0.9764, 0.7813], ["O", 0.8627, 0.6878, 0.964], ["Zr", 0.6437, 0.7962, 0.8188], ["Zr", 0.2127, 0.5355, 0.6923], ["O", 0.3855, 0.4265, 0.8988], ["O", 0.9827, 0.0808, 0.7171], ["O", 0.6701, 0.5769, 0.9212], ["O", 0.0155, 0.3868, 0.7118], ["O", 0.268, 0.7186, 0.8438], ["O", 0.0825, 0.4477, 0.7698], ["O", 0.5733, 0.2314, 0.7956], ["O", 0.6691, 0.8393, 0.6586], ["O", 0.8609, 0.6691, 0.6594], ["O", 0.9223, 0.8404, 0.7705], ["Al", 0.678, 0.7409, 0.928], ["O", 0.5195, 0.018, 0.9027], ["Zr", 0.1537, 0.4908, 0.9356], ["Zr", 0.4878, 0.3727, 0.9292], ["Zr", 0.3675, 0.4473, 0.8554], ["O", 0.8014, 0.254, 0.7707], ["O", 0.2542, 0.6366, 0.9005], ["O", 0.3316, 0.6557, 0.6582], ["O", 0.0463, 0.8041, 0.8547], ["Zr", 0.7864, 0.8946, 0.6955], ["O", 0.4913, 0.6631, 0.8505], ["Zr", 0.2667, 0.4047, 0.7628], ["O", 0.8198, 0.1158, 0.9009], ["O", 0.5532, 0.4004, 0.8402], ["O", 0.4303, 0.3586, 0.7813]]}, "definitions": "The barrier for holes is the channel's valence edge less the insulator's, and that for electrons is the insulator's conduction edge less the channel's. By our own rule, the glass's valence edge passes over one filled level for every 20 anions, which in oxides usually puts it 0.2 to 0.7 eV under the highest, and with nitrogen can put it further. Its conduction edge passes over up to as many empty levels that are spread over fewer than ten atoms.", "run_times": ["r²SCAN and HSE06 on the channel's crystal (8 atoms): 8 s on 16 vCPUs (Intel Xeon).", "melt, quench and vibrations of the glass with PET-MAD, 6 runs (103 atoms): 2,084 to 2,220 s each on 4 vCPUs (AMD EPYC).", "r²SCAN relaxation of the glass in the DFT code, 6 runs (103 atoms): 127 to 911 s each on 16 vCPUs (AMD EPYC, Intel Xeon).", "levels of the glass in the DFT code, once with HSE06 and twice with dielectric-dependent PBE0, 6 runs (103 atoms): 203 to 425 s each on 16 vCPUs (AMD EPYC, Intel Xeon).", "melt and quench of the insulator on the channel with PET-MAD, 10 runs (283 atoms): 1,356 to 1,946 s each on 16 vCPUs (AMD EPYC).", "r²SCAN relaxation of the stack in the DFT code, 10 runs (379 atoms): 182 to 670 s each on 16 vCPUs (AMD EPYC, Intel Xeon)."]}